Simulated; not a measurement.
{"formula": "CsDy2Cu3S5", "space_group": "Cmcm", "property": "relaxed structure and formation energy", "method": {"name": "r²SCAN", "program": "our DFT code", "known_error": "On compounds of trivalent lanthanides with 4f in the core in our tests, it missed measured volumes by 1.5% and five formation enthalpies by 0.1 eV per atom on average. Its competing phases and elements may have used any of our builds. Put on one zero, their energies agreed within 0.13 meV per atom in nine of ten, but about one magnetic run in fifty ended in another state."}, "notes": ["A learned potential took the relaxation's first steps, and DFT finished it. No distortion of lower symmetry was looked for, except any that an order of spins or orbitals brings, so the crystal may be unstable against one.", "The hull is built from a list of measured and predicted phases of these elements, in the same method. Most of those were relaxed by a learned potential and then loosely by DFT, which in a few left the potential's cell as it was.", "A label such as Cu1 counts that element's sites, in the structure's order.", "The formation energy is relative to bcc Cs, hcp Dy (taken without spin, though weak 5d moments would lower that metal by about 20 meV per atom in r²SCAN with 4f frozen), fcc Cu and orthorhombic S₈.", "Our list of phases has no other structure of this formula, so none was compared.", "Dy is calculated as trivalent, with its 4f electrons held in the core, so their moment and levels are left out. Its PAW file is pslibrary's, regenerated with an added f projector that was set by agreement with VASP.", "Holding 4f in the core leaves false steps in formation energy from one lanthanide to the next. The energy above the hull mostly cancels these steps. A frozen 4f shell overstates the lanthanides' contraction. In our r²SCAN tests against measured cells, insulators' volumes were typically 2% too large with Pr or Nd and 1 to 2% too small with Dy to Tm, against 0.5% too large with Y, La or Lu.", "r²SCAN puts Cu's and Ag's filled d levels too high, so such a compound's gap is typically 0.6 to 1.1 eV too narrow, and can close."], "structure": {"cell": {"a": 3.949, "b": 14.008, "c": 16.821}, "sites": [["Cs", "4c", 0, 0.0629, 0.25], ["Dy", "8f", 0, 0.1926, 0.5917], ["Cu", "4c", 0, 0.3421, 0.25], ["Cu", "8f", 0, 0.4168, 0.5356], ["S", "4c", 0, 0.7698, 0.25], ["S", "8f", 0, 0.1683, 0.0679], ["S", "8f", 0, 0.4379, 0.1076]], "relaxed_in": "r²SCAN", "before_relaxation": {"source": "a measured one from the Crystallography Open Database", "space_group": "Cmcm", "cell": {"a": 3.975, "b": 14.148, "c": 16.857}, "sites": [["Cs", "4c", 0, 0.0651, 0.25], ["Dy", "8f", 0, 0.1915, 0.5924], ["Cu", "4c", 0, 0.3478, 0.25], ["Cu", "8f", 0, 0.4174, 0.5378], ["S", "4c", 0, 0.7675, 0.25], ["S", "8f", 0, 0.1698, 0.0685], ["S", "8f", 0, 0.438, 0.1094]]}}, "values": {"formation_energy_eV_per_atom": -1.457, "energy_above_hull_meV_per_atom": 0, "band_gap_eV": 1.72, "gap_is_direct": true, "least_direct_gap_eV": 1.72, "density_g_per_cm3": 5.77, "volume_Å3_per_atom": 21.15, "magnetic_order_without_4f_moments": "none", "dimensions_of_bonding": 3, "is_polar": false, "nearest_neighbours_Å": {"Cu–S": 2.22, "Dy–S": 2.7, "Cs–S": 3.4}, "neighbours": {"Cs": "8 S (2 at 3.40, 2 at 3.51 and 4 at 3.56 Å) [1 more S at 4.11 Å]", "Dy": "6 S (2 at 2.70, 2 at 2.71 and 2 at 2.80 Å) and 5 Cu (1 at 3.28, 2 at 3.29 and 2 at 3.35 Å) [DyS₆ octahedron, angles 87 to 94°]", "Cu1": "4 S (2 at 2.22 and 2 at 2.75 Å, the nearest two 126° apart) [CuS₄, with angles of 103, 121 and 126°]", "Cu2": "4 S (3 at 2.37 and 1 at 2.43 Å), 1 Cu at 2.62 Å and 3 Dy (1 at 3.28 and 2 at 3.29 Å) [CuS₄ tetrahedron, angles 107 to 114°]", "S1": "2 Cu at 2.22 Å (126° apart), 2 Dy at 2.71 Å and 2 Cs at 3.51 Å", "S2": "2 Cu at 2.37 Å (113° apart), 3 Dy (1 at 2.71 and 2 at 2.80 Å) and 1 Cs at 3.40 Å", "S3": "3 Cu (1 at 2.37, 1 at 2.43 and 1 at 2.75 Å), 2 Dy at 2.70 Å and 2 Cs at 3.56 Å"}, "shortest_distances_of_other_pairs_Å": {"Cs–Cu": 3.67, "Cs–Cs": 3.95, "Dy–Dy": 3.95}, "lowest_mixture_of_other_formulas": [{"formula": "Cs2Dy4Cu4S9", "space_group": "C2/m", "share_of_atoms": 0.74, "formation_energy_eV_per_atom": -1.644, "structure_is_from": "OQMD"}, {"formula": "DyCu3S3", "space_group": "R-3", "share_of_atoms": 0.182, "formation_energy_eV_per_atom": -1.021, "structure_is_from": "the Materials Project"}, {"formula": "CsCu3S2", "space_group": "P-3m1", "share_of_atoms": 0.078, "formation_energy_eV_per_atom": -0.623, "structure_is_from": "the Materials Project"}], "energy_above_that_mixture_meV_per_atom": -5}, "measured": ["Measured at an unlisted temperature: a = 3.975 Å, b = 14.148 Å and c = 16.857 Å (Zeitschrift für Naturforschung B 56, 1149, 2001; COD 7222462). The relaxed volume is 1.9% smaller. In the measured cell, the relaxed fractional coordinates put every atom within 0.09 Å of its measured place.", "Measured: volume 21.55 Å³/atom (diffraction)."], "notes_on_the_results": {"notes": ["Through its 6 S, Dy shares edges with 4 Dy and 5 Cu, and corners with 1 Dy (Dy–S–Dy 158°) and 4 Cu. Through its 4 S, Cu1 shares edges with 4 Dy, and corners with 6 Cu (Cu–S–Cu 126 to 150°). Through its 4 S, Cu2 shares edges with 3 Dy and 1 Cu, and corners with 4 Dy and 4 Cu (Cu–S–Cu 113 to 150°). That count leaves out Cs.", "The relaxed crystal is itself among the listed phases, one from the Materials Project, and the Materials Project or the COD lists a sample in its space group.", "No moments survive from a start with parallel spins.", "The band gap is direct, at the zone-boundary point k = (0, 1, 0). Here k is in the reciprocal axes of the conventional cell."]}, "run_times": {"relaxation_and_ground_state": ["The learned potential PET-OMat, first guess at the structure, which DFT may not use (22 atoms): 10 s on 4 vCPUs (Intel Xeon).", "Our DFT code, r²SCAN single point (22 atoms, 24 k-points, spin-polarised): 36 s on 4 vCPUs (AMD EPYC).", "Our DFT code, r²SCAN single point (22 atoms, 96 k-points): 14 s on 16 vCPUs (AMD EPYC).", "Our DFT code, r²SCAN relaxation (22 atoms, 24 k-points, 6 steps): 15 s on 16 vCPUs (AMD EPYC).", "Our DFT code, r²SCAN single point with band energies, 2 runs (22 atoms, 24 k-points): 9 s (bands at 23 k-points) and 24 s (bands at 82 k-points) on 16 vCPUs (AMD EPYC).", "Our DFT code, r²SCAN single point with band energies (22 atoms, 24 k-points, bands at 10 k-points): 25 s on 4 vCPUs (AMD EPYC).", "Together these used 21 vCPU-minutes."]}}